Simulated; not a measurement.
{"title": "Ni dissolved in Al", "series": ["Guests in Al, on the host's site", "Ni in elemental metals, on the host's site"], "method": "Plane-wave PAW DFT in our DFT code, in a neutral periodic cell of the ideal crystal, of fixed size, at 0 K, with no zero-point energy or spin–orbit coupling. The learned potential PET-MAD-S 1.6 proposed starting structures, and gives none of the values. r²SCAN relaxed them with quicker settings: a 2×2×2 k-mesh, a smearing of 0.2 eV, coarser grids, larger cores for a host's late metals, and plane waves that fade out around 390 eV. r²SCAN's energies are single points at those structures, on a 9×9×9 mesh (interpolated from a coarser one) with that cutoff at 510 eV and a search for lower electronic and magnetic states, and are extrapolated from a smearing of 0.1 eV to none. PBEsol, RPBE and optB86b-vdW gave single points on the coarse mesh, with spin only where r²SCAN has moments and with those structures stretched to each one's own lattice, and take r²SCAN's correction for the mesh.", "definitions": "A solution energy is that of putting one guest atom in the crystal, and is positive where that costs energy. The guest comes from face-centred cubic Ni, whose atoms' moments, in μB, are 0.7 in r²SCAN, 0.6 in PBEsol, 0.7 in RPBE and 0.6 in optB86b-vdW. A removed host atom joins the host. A relaxation volume is by how much the defect would swell a free crystal, from the cell's pressure. The strain energy is roughly what that swelling would take off the solution energy, and hasn't been taken off. A route's highest saddle includes the making of any vacancy, and so is its activation energy in equilibrium, along its easiest direction. Routes and sites that aren't listed aren't compared, and may be lower.", "known_errors": "These solution energies haven't been checked against measurements. In metals, solutes' activation energies by vacancies were on average 6% off the measured ones, and their differences 74%. That misses our mark for the differences. In tests, a final mesh 1.6 times as dense moved 9 solution energies by 0.03 eV on average (0.9% of their size, and 0.06 eV at most). Cells of twice the size moved 15 solution energies by 0.05 eV on average (1.4% of their size, and 0.19 eV at most). VASP in our DFT code's place moved 9 solution energies by 0.01 eV on average (0.3% of their size, and 0.03 eV at most).", "host": {"name": "Al", "structure": "face-centred cubic", "space_group": "Fm-3m (225)", "r²SCAN lattice constants, Å": [3.995, 3.995, 3.995], "r²SCAN bulk modulus, GPa": 91, "supercell": "108 sites, at least 11.98 Å from their images"}, "sites": {"on the Al site": {"solution energy, eV": {"r²SCAN": -0.79, "PBEsol": -0.81, "RPBE": -0.88, "optB86b-vdW": -0.85}, "agreement": "r²SCAN, PBEsol, RPBE and optB86b-vdW put it from -0.88 to -0.79 eV, a spread of 11% of r²SCAN's value.", "in r²SCAN": {"guest's nearest atoms' distances, Å": {"Al": [2.75, 2.75, 2.75, 2.75, 2.75, 2.75, 2.76, 2.76, 2.76, 2.76, 2.76, 2.76]}, "guest's moment, μB": 0.0, "relaxation volume, Å³": -9.7, "those distances in the perfect crystal, Å": {"Al": [2.82, 2.82, 2.82, 2.82, 2.82, 2.82, 2.82, 2.82, 2.82, 2.82, 2.82, 2.82]}, "guest's distance from the site, Å": 0.01, "largest move of a host atom, Å": 0.07, "strain energy of the fixed cell, eV": 0.02, "atoms around the guest (x y z from it, Å)": "Al -1.94 -1.94 0.00; Al 0.00 -1.94 1.95; Al 0.01 -1.94 -1.95; Al -1.94 0.01 1.95; Al 1.95 -1.94 0.00; Al -1.94 0.01 -1.95; Al -1.94 1.96 0.00; Al 1.95 0.01 1.95; Al 1.95 0.01 -1.95; Al 0.01 1.96 1.95; Al 0.00 1.96 -1.95; Al 1.95 1.96 0.00"}}}, "compared": {"each route's highest saddle over the guest on its lowest site, eV": {"by vacancies": {"r²SCAN": 1.75, "PBEsol": 1.62, "RPBE": 1.41, "optB86b-vdW": 1.38}}}, "run_times": ["r²SCAN relaxation of the perfect supercell, in our DFT code (108 atoms): 19 s on 16 vCPUs (AMD EPYC).", "r²SCAN single points at the full cutoff, on the fine mesh with a search for lower electronic states, and on the coarse mesh, in our DFT code, 2 runs (108 atoms): 20 to 23 s each on one H100.", "single points in PBEsol, RPBE, optB86b-vdW, in our DFT code, 2 runs (108 atoms): 9 to 11 s each on one H100.", "relaxations of a reference crystal or molecule in each functional, in our DFT code, 4 runs (1 atoms): 6 to 23 s each on 8 vCPUs (AMD EPYC, Intel Xeon).", "a search for single sites' forms with the learned potential PET-MAD-S 1.6, which only proposes structures (108 atoms): 92 s on 4 vCPUs (AMD EPYC).", "r²SCAN relaxations of one site, in our DFT code (108 atoms): 56 s on 8 vCPUs (AMD EPYC 9755)."]}